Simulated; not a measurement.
{"molecule": "TaPhF4", "what": "The cross section and rate for the ionisation of tetrafluoro(phenyl)tantalum by electrons, with its polarisability, in the gas", "formula": "C6H5F4Ta", "ligands": {"Ph": "phenyl"}, "about": "Each species is calculated as one molecule in vacuum, in its lowest form found. Molecules are chosen to fill series, and some have never been made.", "series": ["The ions of TaF4X, in the gas"], "method": {"structure": "The lowest form found of the neutral, a singlet, from starts that the learned potential OrbMol-v2 proposed. It was relaxed in ωB97X-D3(BJ), in PySCF.", "cross_section": "The binary-encounter-Bethe (BEB) model of Kim and Rudd (Phys. Rev. A 50, 3954), a formula with no fitted constant, on the binding and kinetic energies of Hartree–Fock orbitals from PySCF 2.15.1. Those are in def2-TZVP. The level with the largest share (100%) of the orbital that ωB97X-D3(BJ)'s ion lacks is moved to ωB97M-V's vertical ionisation energy, as is any that lies above that, and the others keep Hartree–Fock's energies, which are often too deep. The rates depend strongly on those levels, so they're rougher than the peak. It's the total over all the ions that a collision gives, but leaves out excitation followed by autoionisation. Orbitals of like energies are listed together. Atoms beyond Ne have that basis uncontracted, and SBKJC core potentials, after Huo and Kim (Chem. Phys. Lett. 319, 576). Ionisation from those cores is left out.", "on_G₀W₀'s_levels": "The same sum, on ωB97X-D3(BJ)'s orbitals in that basis, with their binding energies from PySCF's G₀W₀ (density-fitted, by analytic continuation), and with no level moved. Each estimates a band of the photoelectron spectrum, without spin–orbit coupling, though beyond about 20 eV a real band often breaks up into satellites. Levels that DFT puts deeper than 40 eV only keep DFT's energies, and are marked so. A level's make-up is Löwdin's, in the free atoms' orbitals.", "dipole_and_polarisability": "ωB97M-V without its VV10 term, in PySCF, with all electrons in x2c-TZVPPall and diffuse functions. The polarisability is the electronic part alone, from the dipole in small static fields."}, "checks_against_measurements": ["On 1 measured peak cross section of a transition metal's compound, BEB on Hartree–Fock's levels is off by 0.30 Å² (2.0%), but that is too few to judge. BEB on G₀W₀'s levels is off by 9.7%.", "The rates, and the cross sections away from the peak, aren't checked.", "On 23 measured first photoelectron bands of transition metals' compounds (mostly closed shells), G₀W₀ is off by a mean of 0.25 eV (2.6%) and at most 0.7 eV, which passes the limit of 5% that was set beforehand. Their deeper levels aren't checked.", "On 16 measured polarisabilities (of hydrides, halides, three metallocenes and OsO4), ωB97M-V is off by a mean of 0.31 Å³ (3.6%), which passes the limit of 6% that was set beforehand, as do its trends. It had no case like this one, so this counts as unchecked."], "vertical_ionisation_energy_eV": {"ωB97M-V": 9.68, "PBE0-D3(BJ)": 9.67, "r²SCAN-D4": 9.62, "B2GP-PLYP-D3(BJ)": 9.78}, "Hartree–Fock_orbitals_[binding_eV,kinetic_eV,electrons]": [[9.8, 28.0, 2, "moved to the ionisation energy"], [10.1, 28.0, 2], [12.7, 41.4, 2], [14.0, 37.5, 2], [14.3, 24.1, 2], [15.6, 39.9, 2], [16.4, 37.2, 2], [17.2, 87.7, 4], [17.3, 55.4, 2], [17.4, 60.9, 2], [17.6, 83.9, 2], [17.7, 54.6, 2], [17.9, 69.5, 2], [18.0, 82.7, 2], [18.4, 74.3, 2], [18.9, 72.2, 2], [19.0, 79.6, 2], [19.6, 73.5, 4], [19.7, 32.8, 2], [20.2, 78.1, 2], [22.9, 39.3, 4], [28.1, 42.4, 4], [31.9, 39.2, 2], [41.9, 107.2, 4], [43.0, 104.4, 4], [53.7, 47.7, 6], [92.4, 36.2, 2], [306.5, 435.9, 12], [715.6, 1013.4, 8]], "BEB_cross_section_Å²": {"10 eV": 0.0475, "12 eV": 0.645, "15 eV": 1.72, "20 eV": 4.4, "30 eV": 10.1, "50 eV": 15.7, "70 eV": 17.7, "100 eV": 18.1, "200 eV": 15.5, "500 eV": 9.7, "1000 eV": 6.05}, "its_peak": {"eV": 92, "Å²": 18.1}, "BEB_rate_coefficient_for_Maxwellian_electrons_m³_per_s": {"kT = 2 eV": {"value": 3.2e-16, "with_the_methods'_highest_and_lowest_ionisation_energies": [3.1e-16, 3.2e-16]}, "kT = 3 eV": {"value": 2.5e-15, "with_the_methods'_highest_and_lowest_ionisation_energies": [2.5e-15, 2.6e-15]}, "kT = 5 eV": {"value": 1.7e-14, "with_the_methods'_highest_and_lowest_ionisation_energies": [1.7e-14, 1.8e-14]}, "kT = 10 eV": {"value": 1e-13, "with_the_methods'_highest_and_lowest_ionisation_energies": [1e-13, 1e-13]}}, "on_G₀W₀'s_levels": {"G₀W₀_levels_[binding_eV,kinetic_eV,electrons,make-up]": [[9.8, 30.4, 4, "96% C 2p"], [11.3, 43.0, 2, "65% C 2p"], [12.7, 38.4, 2, "69% C 2p, 29% H 1s"], [13.1, 27.3, 2, "91% C 2p"], [14.0, 53.5, 2, "48% C 2p, 33% F 2p"], [14.5, 90.9, 2, "100% F 2p"], [14.8, 79.5, 4, "79% F 2p"], [15.0, 84.3, 2, "97% F 2p"], [15.1, 50.6, 2, "49% C 2p, 33% F 2p"], [15.1, 66.8, 2, "65% F 2p, 22% C 2p"], [15.5, 83.8, 2, "97% F 2p"], [15.6, 57.2, 2, "55% C 2p, 39% F 2p"], [15.7, 69.3, 2, "70% F 2p"], [16.1, 45.0, 2, "30% C 2p, 28% H 1s"], [16.3, 63.0, 2, "57% F 2p, 28% C 2p"], [16.4, 74.2, 2, "74% F 2p"], [16.9, 69.6, 2, "78% F 2p, 21% Ta 5d"], [17.0, 79.8, 2, "87% F 2p"], [17.4, 79.0, 2, "81% F 2p"], [17.7, 27.4, 2, "61% C 2p, 25% H 1s"], [20.0, 40.0, 4, "52% C 2p, 30% C 2s"], [24.0, 43.3, 4, "60% C 2s, 28% C 2p"], [26.8, 39.8, 2, "72% C 2s"], [35.9, 109.6, 4, "93% F 2s"], [36.7, 105.5, 4, "86% F 2s"], [48.2, 46.8, 6, "94% Ta 5p", "DFT's"], [82.5, 36.6, 2, "97% Ta 5s", "DFT's"], [280.3, 435.4, 12, "99% C 1s", "DFT's"], [674.0, 1012.9, 8, "100% F 1s", "DFT's"]], "BEB_cross_section_Å²": {"10 eV": 0.0425, "12 eV": 0.679, "15 eV": 2.1, "20 eV": 6.18, "30 eV": 13.0, "50 eV": 19.2, "70 eV": 21.2, "100 eV": 21.5, "200 eV": 18.1, "500 eV": 11.2, "1000 eV": 6.97}, "its_peak": {"eV": 88, "Å²": 21.6}, "BEB_rate_coefficient_for_Maxwellian_electrons_m³_per_s": {"kT = 2 eV": 3.8e-16, "kT = 3 eV": 3.2e-15, "kT = 5 eV": 2.3e-14, "kT = 10 eV": 1.3e-13}, "agreement": "Its first level, at 9.77 eV, is 1% above ωB97M-V's vertical ionisation energy. Its peak is 19% above that on Hartree–Fock's levels, and its rate at kT = 3 eV is 27% above theirs."}, "in_ωB97M-V": {"dipole_moment_D": 2.94, "mean_polarisability_Å³": 16.7}, "atoms_in_ωB97X-D3(BJ)_Å": "Ta 0.000 0.000 0.000; C 0.402 -1.424 -2.716; C 0.350 -1.581 -4.101; C -0.171 -0.562 -4.901; C -0.639 0.617 -4.318; C -0.587 0.780 -2.933; C -0.067 -0.240 -2.108; H 0.810 -2.230 -2.101; H 0.717 -2.505 -4.557; H -0.212 -0.688 -5.987; H -1.047 1.416 -4.944; H -0.953 1.709 -2.490; F -0.679 1.749 -0.162; F -1.553 -0.512 0.893; F 0.683 -1.745 0.192; F 1.598 0.690 0.664", "run_times": ["ωB97X-D3(BJ) relaxations of a neutral species, with its vibrations, and its single points in four functionals and with spin–orbit coupling, and its ions at that structure, its Hartree–Fock orbitals and its dipole in small fields, in PySCF (16 atoms): 1,191 s on 16 vCPUs (AMD EPYC).", "ωB97X-D3(BJ) single points of a neutral and its cation, with the neutral's Hartree–Fock orbitals and G0W0 levels, in PySCF (16 atoms): 158 s on 16 vCPUs (Intel Xeon)."]}